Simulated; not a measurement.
{"formula": "LiNbO2", "space_group": "P6_3/mmc", "property": "core-level shift in X-ray photoemission", "of": {"line": "Li 1s", "reference": "lithium, in space group 229"}, "method": {"name": "r²SCAN without spin–orbit coupling, with a core electron taken out of one atom in a supercell of 72 atoms, and the valence electrons relaxed (ΔSCF). Our own script subtracts the reference crystal's result", "program": "VASP 6.6.1, with our DFT code and pydefect 0.10.1 for a charged supercell's images", "known_error": "In our tests on 16 lines of oxides with a gap, 11 shifts were 0.4 to 1.5 eV above the measured ones, by 1.1 on average, and the others, which were Ti's and those of the narrow-gap Bi₂O₂Se, were up to 0.8 below them."}, "notes": ["The hole leaves the supercell charged. The screening part includes a correction of +0.23 eV for its periodic images, with the electrons' permittivity of 3.6 to 10.6 that our DFT code gives in r²SCAN.", "Counted from the valence band's top, as the known error's measurements of such crystals are too, a shift tells as much of that top as of the atom's charge. Counted from the Fermi level, as most spectra are, the line would lie higher by up to that top's real distance from the conduction band. The top is r²SCAN's, whose error differs between kinds of state, so a small shift between two crystals with unlike tops may be the functional's.", "A positive shift is a higher binding energy than the reference's. The initial-state part is from the level's depth in the ground state, and the screening part is positive where the hole is screened less well than in the reference. Satellites, vibrations and surfaces are left out.", "The level's depth is from the crystal's own cell, and the screening part from two runs of the supercell with the same settings, with the hole and without. There the hole's atom is a species of its own, and the others may have softer PAW files.", "The reference was calculated at its measured structure.", "The remaining notes are on the crystal's structure and ground state.", "The gap in r²SCAN is typically 20 to 30% too narrow, by our tests."], "structure": {"cell": {"a": 2.903, "c": 10.436}, "sites": [["Li", "2a", 0, 0, 0], ["Nb", "2c", "1/3", "2/3", 0.25], ["O", "4f", "1/3", "2/3", 0.6232]], "relaxed_in": "r²SCAN", "starting_structure": "a measured one from the Crystallography Open Database"}, "values": {"binding_energy_from_the_valence_band_top_eV": 55.61, "binding_energy_shift_eV": 0.91, "initial_state_part_eV": -1.05, "screening_part_eV": 1.96, "counted_from": "the valence band's top", "reference_counted_from": "the Fermi level"}, "ground_state": {"method": "r²SCAN", "program": "our DFT code", "energy_above_hull_meV_per_atom": 0, "magnetic_order": "none"}, "run_times": {"this_property": ["Our DFT code, r²SCAN DFPT permittivity and Born charges with their ground state (8 atoms, 300 k-points, 300-point k-mesh for the density and further k-points of its own for the field's response): 17 s on 4 vCPUs (AMD EPYC).", "pydefect, image-charge correction: 2 s on 4 vCPUs (AMD EPYC).", "Its runs, timed or not, include those on its reference."]}}